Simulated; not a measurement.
{"formula": "Cs2BaInBr5", "space_group": "Cmc2_1", "property": "Bader charges", "method": {"name": "r²SCAN+rVV10, with Bader's analysis of the density", "program": "our DFT code", "known_error": "In our tests on over 100 crystals, our DFT code's and VASP's mean charges of an element differed by 0.01 e in the median, and by about 0.3 e at most, in perchlorates, where our DFT code's match a calculation with all the electrons."}, "notes": ["Sites are numbered by element in the order of the structure's list, and are given only where an element's atoms differ by 0.05 e or more.", "A Bader charge is not an oxidation state: in a salt it's usually smaller, and in an alloy it also counts how the atoms share the space.", "Our own script averages the atoms' charges, and gives any maximum of the density on a bond between two like atoms of a non-metal or metalloid to those atoms.", "The remaining notes are on the crystal's structure and ground state.", "The gap of a halide in r²SCAN+rVV10 is typically 25 to 35% too narrow, by our tests."], "caution": "The crystal's structure or ground state is in some doubt; see the notes after the results.", "structure": {"cell": {"a": 4.825, "b": 23.414, "c": 13.002}, "sites": [["Cs", "4a", 0, 0.1132, 0], ["Cs", "4a", 0, 0.1165, 0.422], ["Ba", "4a", 0, 0.2252, 0.713], ["In", "4a", 0, 0.492, 0.2029], ["Br", "4a", 0, 0.0879, 0.7126], ["Br", "4a", 0, 0.2903, 0.0533], ["Br", "4a", 0, 0.2901, 0.373], ["Br", "4a", 0, 0.3599, 0.712], ["Br", "4a", 0, 0.5015, 0.9292]], "relaxed_in": "r²SCAN+rVV10", "starting_structure": "a calculated one from the Alexandria database"}, "values": {"mean_charges_e": {"Cs": 0.85, "Ba": 1.55, "In": 0.68, "Br": -0.78}, "charges_of_unlike_sites_e": {"Br1": -0.74, "Br2": -0.8, "Br3": -0.8, "Br4": -0.81, "Br5": -0.77}, "mean_basin_volumes_Å3": {"Cs": 40.1, "Ba": 28.2, "In": 35.4, "Br": 44.2}}, "ground_state": {"method": "r²SCAN+rVV10", "program": "our DFT code", "energy_above_hull_meV_per_atom": 69, "magnetic_order": "none"}, "notes_on_the_results": {"notes": ["The remaining notes are on the crystal's structure and ground state.", "The crystal's relaxation moved far from the starting structure."]}, "run_times": {"this_property": ["Our DFT code, r²SCAN+rVV10 single point with Bader charges (18 atoms, 81 k-points): 24 s on 16 vCPUs (Intel Xeon)."]}}